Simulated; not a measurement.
{"material": "amorphous SiO₂", "defect": "Hf in place of Si", "method": "These results are calculated by density functional theory, in the hybrid HSE06 unless a key names another functional. The film is modelled by 6 periodic cells, with no surface, which were chosen from 12 for a low energy, a wide gap and few dangling bonds. First the learned potential PET-MAD-S 1.6 quenched them from the melt at about 80 K/ps, with springs to keep hot anions from pairing. r²SCAN then aged each by keeping whichever of over 100 local disturbances lowered it, and r²SCAN+rVV10 relaxed it to zero stress. Plain r²SCAN then relaxed its atoms once more. Each site is a random Si atom of a cell. The film only relaxes about the defect, and isn't melted or annealed with it, so an impurity that was there during growth may be bonded otherwise. Our plane-wave PAW DFT code relaxed each charge at fixed volume and spin, first in r²SCAN (500 eV) from distorted starts and from the neighbouring charges' structures, and then in HSE06 (450 eV) from the best of those, at the k-point (¼, ¼, ¼), with Γ too for the band edges. Spin–orbit coupling and zero-point motion are left out. Charged cells have Kumagai and Oba's correction, and vertical levels that of Gake et al., both in our own code, with the film's dielectric constants from perturbation theory in r²SCAN, at Γ in one to three of its cells.", "known_error": "In our tests, mostly on vacancies, H and main-group guests in oxides and nitrides, a site's thermodynamic level in HSE06 moved by 0.05 eV in VASP at the same structures (root mean square), by 0.2 in a cell four times as large, and by 0.2 with 60% more starts, which moved a mean of six sites by 0.1. Most hardly moved, and a few by 1 eV or more. Those starts moved HSE06's vertical levels by 0.4 eV, and formation energies in both HSE06 and r²SCAN by 0.2, apart from two sites in Si₃N₄. Where we compared them, HSE06's gaps of such cells lay from about 1.5 eV under measured ones (SiO₂ and AlN) to about 1 over (Nb₂O₅), so whether a level near an edge is in a real film's gap isn't settled.", "check_against_measurements": "In HSE06, eleven vertical levels in amorphous oxides were 0.9 eV from measured absorption, photoemission and detrapping energies (root mean square), which misses our bar of 0.6, though an absorption also has the attraction that these leave out. The error in a change was 1.2 eV, against 2.1 for predicting none. HSE06's thermodynamic levels in two silicate glasses failed against redox potentials in melts: under 80% of pairs were in order, and changes were worse than predicting none. A melt compensates each charge and these cells don't, and the errors follow the defect's charge, by about 1 eV for each unit.", "warnings": ["Some of these results are doubtful; see the notes after them."], "definitions": "A level is the Fermi level at which two relaxed charges are equal in energy, whatever barrier lies between them. A vertical level keeps the atoms of its first charge, and has no attraction between electron and hole. Each method's edges are its own highest filled and lowest empty levels of the same cell with nothing added. They can be tail states, and they and the film's own traps can lie on the miscoordinated atoms that a fast quench leaves. U is the level at which a charge gains an electron less that at which it loses one. It is given only at sites where every carrier is on or beside the defect, and the spin on the Hf changes in both steps with no bond between anions made or broken, so its mean needn't be the difference of the mean levels. A carrier counts as spread if under about half of it lies in a sphere of 15 atoms' volume. So small a cell can't hold a shallow, hydrogen-like state. A state with no unpaired electron is spin-restricted. Each method has its own state of each charge, which is the lowest that it found, except that one with a spread carrier has to be 0.7 eV lower to count, and one with a carrier trapped elsewhere 0.5 eV. Charges that weren't tried can be lower, as the film itself can trap further carriers. A bond is any contact within 0.45 Å of the covalent radii's sum that no third atom bridges at over 80°. Formation energies have the Fermi level at the method's own valence edge, and exchange atoms with hcp Hf and Si. They leave out what the glass itself gained, where undoing the defect shows a gain. If the Hf held all the change, its formal valence would be the charge plus 4. An atom's spin or share is that in its Voronoi cell.", "charges_tried": ["+1", "0", "−1"], "site": "5 of 6", "place_angstrom": [8.8, 8.56, 1.0], "bonds_of_the_Si_that_was_there_in_r2scan": "O at 1.60, O at 1.61, O at 1.61, O at 1.62 Å", "the_host_cells_atoms_by_number_of_bonds_in_r2scan": {"O": {"2": 72}, "Si": {"4": 36}}, "structure_before_relaxing_made_from_the_r2scan_host": {"lattice_angstrom": [[11.877, -0.06, -0.297], [-0.068, 11.385, -0.465], [-0.317, -0.476, 11.243]], "positions_angstrom": {"O1": [5.76, 6.25, 10.24], "O2": [6.48, -0.36, 7.38], "O3": [9.84, 4.15, 0.96], "O4": [4.8, 6.81, 7.69], "O5": [5.25, 3.54, -0.12], "O6": [11.4, 9.49, 7.95], "O7": [1.22, 1.02, 10.57], "O8": [0.94, 4.47, 8.99], "O9": [3.06, 2.71, 9.34], "O10": [4.76, 6.53, 3.7], "O11": [6.75, 5.13, 1.15], "O12": [8.39, 1.08, 6.36], "O13": [3.46, 5.29, 9.33], "O14": [11.2, 0.19, 5.59], "O15": [4.84, 10.05, 8.8], "O16": [8.43, 9.53, -0.23], "O17": [0.31, 7.93, 6.27], "O18": [10.52, 5.15, 7.31], "O19": [1.69, 4.62, 3.09], "O20": [1.73, 10.85, 5.32], "O21": [11.64, 9.66, 3.37], "O22": [7.74, 4.56, 10.16], "O23": [7.79, 10.16, 4.8], "O24": [3.38, 1.71, 6.04], "O25": [1.14, 8.69, 1.66], "O26": [3.09, -0.08, 7.99], "O27": [7.16, 10.96, 9.42], "O28": [11.54, 10.78, 1.01], "O29": [11.13, 3.67, 3.34], "O30": [5.88, 9.14, 3.41], "O31": [1.48, 3.14, 5.09], "O32": [8.21, 7.13, 0.59], "O33": [2.55, 6.49, 1.58], "O34": [5.38, 1.32, 9.15], "O35": [4.0, 4.14, 4.92], "O36": [0.9, 0.68, 3.74], "O37": [10.39, 8.42, 1.27], "O38": [9.08, 2.22, 2.79], "O39": [0.43, 2.06, 1.6], "O40": [10.5, 5.2, 9.89], "O41": [5.85, 4.47, 8.34], "O42": [8.43, 3.48, 5.41], "O43": [0.14, 6.98, 8.76], "O44": [8.76, 6.06, 5.4], "O45": [2.18, 11.55, 1.0], "O46": [9.72, 10.61, 9.69], "O47": [0.37, 5.49, 5.24], "O48": [2.37, 10.06, 9.78], "O49": [11.27, 2.87, 10.47], "O50": [2.61, 6.65, 6.09], "O51": [4.87, 4.12, 2.52], "O52": [2.78, 4.05, 7.15], "O53": [8.74, 4.79, 3.16], "O54": [9.83, 7.63, 7.18], "O55": [2.08, 3.88, 0.6], "O56": [8.58, 0.67, 0.89], "O57": [3.46, 8.61, 2.96], "O58": [8.94, 10.24, 7.17], "O59": [8.21, 9.15, 2.38], "O60": [2.93, 8.65, 7.65], "O61": [7.23, 0.16, 3.11], "O62": [4.5, 8.36, 5.51], "O63": [6.49, 4.88, 4.53], "O64": [12.04, 5.45, 0.88], "O65": [10.86, 0.6, 8.24], "O66": [10.53, 2.55, 6.63], "O67": [8.22, 3.13, 7.99], "O68": [8.02, 5.79, 7.86], "O69": [1.38, 7.4, 3.87], "O70": [1.12, 1.52, 7.31], "O71": [4.06, 1.26, -0.15], "O72": [6.72, 2.42, 1.75], "Si73": [2.38, 0.64, 6.76], "Si74": [1.17, 6.89, 5.38], "Si75": [8.08, 4.83, 4.62], "Si76": [5.0, 4.93, 3.92], "Si77": [8.91, 2.57, 6.63], "Si78": [0.38, 11.02, 4.43], "Si79": [1.68, 5.13, 1.58], "Si80": [2.34, -0.01, 11.17], "Si81": [4.96, 5.73, 8.9], "Si82": [11.41, 1.22, 6.86], "Si83": [0.97, 2.71, 0.21], "Si84": [2.16, 7.78, 2.51], "Si85": [0.64, 4.23, 4.26], "Si86": [2.52, 4.12, 8.73], "Si87": [3.27, 9.99, 8.44], "Si88": [7.87, 1.35, 2.16], "Si89": [11.62, 9.34, 1.76], "Si90": [11.41, 7.98, 7.39], "Si91": [5.91, 3.77, 1.33], "Si92": [10.19, 10.55, 8.15], "Si93": [8.62, 11.03, -0.79], "Si94": [7.47, 4.44, 8.57], "Si95": [5.99, -0.18, 8.91], "Si96": [4.7, 8.15, 3.91], "Si97": [9.28, 6.15, 6.92], "Si98": [3.75, 7.59, 6.74], "Si99": [-0.37, 5.43, 8.9], "Si100": [9.73, 3.69, 2.53], "Si101": [0.83, 0.6, 2.14], "Si102": [4.27, 1.99, 10.14], "Si103": [7.25, 6.03, -0.09], "Si104": [7.87, 10.96, 6.2], "Si105": [10.65, 4.21, 11.17], "Si106": [7.23, 10.04, 3.3], "Si107": [2.95, 3.27, 5.77], "Hf108": [8.8, 8.56, 1.0]}}, "gap_in_hse06_ev": 7.45, "gap_in_r2scan_ev": 6.3, "levels": [{"charges": "+1/0", "above_valence_edge_in_hse06_ev": -0.19, "below_conduction_edge_in_hse06_ev": 7.64, "notes_on_hse06": ["Here it lies below the valence edge, so charge +1 is at best metastable.", "Here the spin changes on the atoms beside the Hf, and hardly on the Hf itself."]}, {"charges": "0/−1", "above_valence_edge_in_hse06_ev": 7.1, "below_conduction_edge_in_hse06_ev": 0.35, "above_valence_edge_in_r2scan_ev": 6.08}], "vertical_levels": [{"from_charge": "+1", "to_charge": "0", "above_valence_edge_in_hse06_ev": 1.24, "below_conduction_edge_in_hse06_ev": 6.21}, {"from_charge": "−1", "to_charge": "0", "above_valence_edge_in_hse06_ev": 5.56, "below_conduction_edge_in_hse06_ev": 1.89}], "states_in_hse06": [{"charge": "+1", "unpaired_electrons": 1, "carriers": "on or beside the defect", "correction_included_in_hse06_ev": 0.65, "bonds_of_the_added_Hf": "O at 1.88, O at 1.89, O at 1.90, O at 2.05 Å", "atoms_with_most_spin": [{"atom": "O16", "spin": 0.51, "from_the_added_atom_angstrom": 2.0, "bonds": "Si at 1.64, Hf at 2.05 Å"}, {"atom": "O56", "spin": 0.36, "from_the_added_atom_angstrom": 3.4, "bonds": "Si at 1.63, Si at 1.68 Å"}], "other_minima": [{"uncorrected_energy_over_this_in_hse06_ev": -0.15, "unpaired_electrons": 1, "carriers": "some trapped elsewhere in the film"}, {"uncorrected_energy_over_this_in_hse06_ev": 0.06, "unpaired_electrons": 1}], "unpaired_electrons_tried_in_either_method": [1], "starts": {"HSE06": 4, "r²SCAN": 9}, "largest_force_ev_per_angstrom": 0.042, "relaxed_positions_of_atoms_that_moved_over_0.15_angstrom": {"O1": [5.68, 6.06, 10.21], "O2": [6.48, -0.09, 7.38], "O5": [5.11, 3.64, -0.12], "O9": [2.89, 2.76, 9.35], "O10": [4.97, 6.46, 3.79], "O12": [8.54, 1.07, 6.25], "O15": [4.99, 10.26, 8.87], "O16": [8.03, 9.85, -0.41], "O21": [11.8, 9.66, 3.37], "O22": [7.56, 4.23, 10.06], "O23": [7.72, 10.15, 4.94], "O25": [1.43, 8.8, 1.67], "O27": [7.2, 11.59, 9.38], "O28": [11.7, 10.79, 1.02], "O32": [8.2, 6.88, 0.3], "O34": [5.24, 1.56, 9.05], "O37": [10.75, 8.37, 1.22], "O38": [8.98, 2.3, 2.66], "O41": [5.75, 4.41, 8.2], "O42": [8.67, 3.45, 5.24], "O44": [8.54, 6.05, 5.44], "O45": [2.31, 11.63, 1.06], "O56": [8.54, 0.51, 1.04], "O57": [3.61, 8.49, 3.01], "O58": [8.84, 10.31, 7.29], "O59": [8.32, 9.3, 2.53], "O60": [3.11, 8.71, 7.71], "O63": [6.5, 4.55, 4.51], "O67": [8.15, 3.12, 7.78], "O72": [6.56, 2.3, 1.68], "Si87": [3.42, 10.06, 8.5], "Si88": [7.74, 1.36, 2.24], "Si89": [11.88, 9.35, 1.77], "Si93": [8.53, 11.31, -0.94], "Si94": [7.36, 4.34, 8.46], "Si95": [5.96, 0.14, 8.88], "Si96": [4.83, 8.07, 3.96], "Si102": [4.14, 2.11, 10.11], "Si103": [7.17, 5.77, -0.19]}}, {"charge": "0", "unpaired_electrons": 0, "lowest_of_the_charges_tried_at_fermi_levels": "below 7.10 eV", "formation_energy_in_r2scan_ev": -0.7, "bonds_of_the_added_Hf": "O at 1.90, O at 1.91, O at 1.93, O at 1.94 Å", "unpaired_electrons_tried_in_either_method": [0], "starts": {"HSE06": 2, "r²SCAN": 7}, "largest_force_ev_per_angstrom": 0.009, "relaxed_positions_of_atoms_that_moved_over_0.15_angstrom": {"O1": [5.69, 6.02, 10.23], "O2": [6.5, -0.17, 7.37], "O10": [4.94, 6.47, 3.77], "O11": [6.75, 4.95, 1.18], "O12": [8.51, 1.05, 6.23], "O15": [4.95, 10.2, 8.83], "O16": [8.24, 9.63, -0.65], "O22": [7.54, 4.17, 10.07], "O25": [1.41, 8.82, 1.69], "O27": [7.18, 11.45, 9.4], "O28": [11.7, 10.82, 1.02], "O32": [8.25, 6.78, 0.33], "O34": [5.27, 1.5, 9.04], "O37": [10.73, 8.4, 1.19], "O38": [8.94, 2.32, 2.73], "O41": [5.73, 4.4, 8.2], "O42": [8.63, 3.47, 5.28], "O44": [8.54, 6.06, 5.47], "O45": [2.32, 11.62, 1.05], "O46": [9.7, 10.81, 9.74], "O56": [8.5, 0.53, 1.02], "O57": [3.57, 8.51, 3.04], "O59": [8.25, 9.28, 2.46], "O61": [7.19, 0.22, 3.27], "O63": [6.49, 4.6, 4.49], "O67": [8.13, 3.08, 7.8], "O72": [6.55, 2.28, 1.71], "Si89": [11.84, 9.37, 1.75], "Si91": [5.8, 3.66, 1.34], "Si93": [8.53, 11.2, -0.87], "Si94": [7.34, 4.3, 8.47], "Si95": [5.99, 0.05, 8.88], "Si97": [9.13, 6.13, 6.96], "Si103": [7.18, 5.72, -0.17], "Hf108": [8.84, 8.52, 0.81]}}, {"charge": "−1", "unpaired_electrons": 1, "carriers": "on or beside the defect", "lowest_of_the_charges_tried_at_fermi_levels": "above 7.10 eV", "formation_energy_in_r2scan_ev": 5.38, "correction_included_in_hse06_ev": 0.21, "bonds_of_the_added_Hf": "O at 1.98, O at 1.99, O at 2.00, O at 2.01 Å", "atoms_with_most_spin": [{"atom": "Hf108", "spin": 0.64}], "unpaired_electrons_tried_in_either_method": [1], "starts": {"HSE06": 1, "r²SCAN": 8}, "largest_force_ev_per_angstrom": 0.034, "relaxed_positions_of_atoms_that_moved_over_0.15_angstrom": {"O1": [5.8, 6.08, 10.08], "O2": [6.5, 0.0, 7.39], "O5": [5.08, 3.67, -0.08], "O9": [2.94, 2.79, 9.36], "O10": [4.99, 6.51, 3.77], "O12": [8.55, 1.05, 6.13], "O15": [4.99, 10.25, 8.83], "O16": [7.92, 9.67, -0.48], "O21": [11.86, 9.61, 3.49], "O22": [7.5, 4.09, 9.98], "O23": [7.57, 10.17, 4.91], "O25": [1.31, 8.71, 1.69], "O27": [7.22, 11.49, 9.41], "O28": [11.57, 10.63, 1.11], "O30": [5.98, 9.13, 3.29], "O32": [8.54, 6.76, -0.06], "O34": [5.26, 1.55, 9.14], "O37": [10.62, 8.12, 1.63], "O39": [0.34, 1.93, 1.58], "O41": [5.74, 4.4, 8.09], "O42": [8.71, 3.52, 5.28], "O57": [3.6, 8.49, 2.92], "O59": [8.45, 9.58, 2.49], "O60": [3.13, 8.75, 7.65], "O61": [7.1, 0.33, 3.23], "O63": [6.53, 4.66, 4.57], "O67": [8.1, 3.0, 7.74], "Si77": [9.0, 2.54, 6.48], "Si81": [4.96, 5.69, 8.76], "Si87": [3.43, 10.08, 8.46], "Si89": [11.74, 9.19, 1.9], "Si93": [8.46, 11.12, -0.82], "Si94": [7.33, 4.24, 8.39], "Si95": [6.02, 0.13, 8.92], "Si96": [4.85, 8.14, 3.87], "Si102": [4.16, 2.11, 10.16], "Si103": [7.32, 5.8, -0.31], "Hf108": [8.79, 8.48, 0.88]}}], "notes_on_the_results": {"warnings": ["HSE06 often shares a hole between two O in silica, as at five of our six sites of Al there, where spin resonance finds it on one."]}}